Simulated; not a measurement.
{"formula": "TiTaMn2", "space_group": "P4/mmm", "property": "orbital make-up of the electronic states", "method": {"name": "r²SCAN, with Löwdin's projections of the states", "program": "our DFT code", "known_error": "In our tests on 61 crystals, our DFT code and VASP agreed within 0.05 eV on a centre and 1 point on a share nine times in ten, but another choice of orbitals often changes a share by 10 to 60% of itself, and typically moves a centre by 0.1 eV, or by 0.3 for an early metal's d and 0.7 for a metal's p."}, "notes": ["Our DFT code projects the states on free atoms' orbitals, made orthogonal by Löwdin's method, and our own script averages over energy, so counts and shares are approximate.", "A shell's centre is the mean energy of the middle 80% of its filled states, over all its element's atoms, and its marks are the means around their 10% and 90% points. Its count includes its share of the bonds, so a formally empty shell has one too.", "Energies are from the Fermi level, and states are counted down to −12 eV, or −17 for Ti 3d and Ta 5d. A shell may have gaps between its marks, so its centre is a mean and needn't be a level. Weight in a distant band can pull a mark far out, and the centre too.", "Densities of states are of both spins, and are converged to about 5%, except beside narrow peaks and in dips. Those at the Fermi level are averaged over about 0.1 eV, so beside a steep edge they take in its tail.", "The rest of the states lies in shells that aren't named, such as most elements' outer s, or in no orbital, as between the atoms. Most metals' empty p shells aren't projected on, so their neighbours' counts and shares take in part of that weight.", "These states are calculated without spin–orbit coupling, which would split Ta 5d.", "The remaining notes are on the crystal's structure and ground state.", "r²SCAN can give a metal moments that are too large, or that the real one lacks, and can choose the wrong order."], "caution": "The crystal's structure or ground state is in some doubt; see the notes after the results.", "structure": {"cell": {"a": 3.016, "c": 6.01}, "sites": [["Ti", "1a", 0, 0, 0], ["Ta", "1b", 0, 0, 0.5], ["Mn", "2h", 0.5, 0.5, 0.2487]], "relaxed_in": "r²SCAN", "starting_structure": "a calculated one from the Open Quantum Materials Database"}, "values": {"filled_shells": {"Ti 3d": {"electrons_per_atom": 2.9, "centre_eV": -1.65, "lower_mark_eV": -3.4, "upper_mark_eV": -0.5}, "Ta 5d": {"electrons_per_atom": 4.1, "centre_eV": -2.53, "lower_mark_eV": -4.2, "upper_mark_eV": -0.9}, "Mn 3d": {"electrons_per_atom": 6.0, "centre_eV": -1.51, "lower_mark_eV": -3.1, "upper_mark_eV": -0.5}}, "states_at_the_fermi_level_per_eV_per_atom": 0.52, "mean_states_per_eV_per_atom_in_ranges_from_the_fermi_level": {"−1.5 to 0 eV": 1.65, "−0.3 to 0 eV": 0.82, "0 to 0.3 eV": 0.42, "0 to 1.5 eV": 0.5}, "shares_at_the_fermi_level_percent": {"Mn 3d": 59, "Ti 3d": 13, "Ta 5d": 9, "the rest": 19}, "states_at_the_fermi_level_per_eV_per_atom_of_its_element": {"Ti 3d": 0.28, "Ta 5d": 0.19, "Mn 3d": 0.61}}, "ground_state": {"method": "r²SCAN", "program": "our DFT code", "energy_above_hull_meV_per_atom": 15, "magnetic_order": "ferromagnetic"}, "notes_on_the_results": {"notes": ["Within 1.5 eV of the Fermi level the density of states, per eV and atom and averaged over about 0.1 eV, is highest (2.40) at −1.10 eV. It stays above half of that from −2.18 to −0.38 eV, which reaches beyond those 1.5 eV. Within 1.5 eV of the Fermi level it is lowest (0.22) at +0.85 eV.", "The remaining notes are on the crystal's structure and ground state.", "Another structure of this formula, one from the Materials Project in space group Fm-3m, lies 11 meV per atom below the crystal."]}, "run_times": {"this_property": ["Our DFT code, r²SCAN single point with density of states (4 atoms, 864 k-points, 5,324-point k-mesh for the density of states, spin-polarised): 1.7 min on 4 vCPUs (Intel Xeon)."]}}